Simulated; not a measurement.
{"formula": "Sr3SbSe4", "space_group": "I4/mmm", "property": "Bader charges", "method": {"name": "r²SCAN+rVV10, with Bader's analysis of the density", "program": "our DFT code", "known_error": "In our tests on over 100 crystals, our DFT code's and VASP's mean charges of an element differed by 0.01 e in the median, and by about 0.3 e at most, in perchlorates, where our DFT code's match a calculation with all the electrons."}, "notes": ["Sites are numbered by element in the order of the structure's list, and are given only where an element's atoms differ by 0.05 e or more.", "A Bader charge is not an oxidation state: in a salt it's usually smaller, and in an alloy it also counts how the atoms share the space.", "Our own script averages the atoms' charges, and gives any maximum of the density on a bond between two like atoms of a non-metal or metalloid to those atoms.", "Electrons between the atoms, as in an electride, count as an atom's unless the density has a maximum there.", "The values leave out spin–orbit coupling."], "structure": {"cell": {"a": 6.218, "c": 12.221}, "sites": [["Sr", "2a", 0, 0, 0], ["Sr", "4d", 0, 0.5, 0.25], ["Sb", "2b", 0, 0, 0.5], ["Se", "4c", 0, 0.5, 0], ["Se", "4e", 0, 0, 0.2573]], "relaxed_in": "r²SCAN+rVV10", "starting_structure": "a calculated one from the Alexandria database"}, "values": {"mean_charges_e": {"Sr": 1.51, "Sb": 0.56, "Se": -1.27}, "charges_of_unlike_sites_e": {"Se1": -1.19, "Se2": -1.35}, "mean_basin_volumes_Å3": {"Sr": 19.3, "Sb": 28.5, "Se": 37.4}}, "ground_state": {"method": "r²SCAN+rVV10", "program": "our DFT code", "energy_above_hull_meV_per_atom": 102, "magnetic_order": "none"}, "run_times": {"this_property": ["Our DFT code, r²SCAN+rVV10 single point with Bader charges (8 atoms, 392 k-points): 44 s on 4 vCPUs (Intel Xeon)."]}}